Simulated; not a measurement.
{"material": "Mo on diamond(110)", "family": "contacts to diamond", "design": {"semiconductor": "diamond", "face": "(110)", "contact": "Mo", "termination": null}, "name": "Mo on diamond(110)", "semiconductor": "diamond", "semiconductor_face": "(110)", "contact": "Mo", "contact_structure": "bcc", "contact_space_group": "Im-3m", "spin": "none, so any magnetic order is left out", "terminating_element": null, "segregated_element": null, "method": "Periodic cells of alternating semiconductor and contact, each with two interfaces and its own orientation of the contact, which takes the strain. The learned potential PET-MAD chose each cell's endings and arrangement. Our DFT code then relaxed all but the semiconductor's middle in r²SCAN (PAW, 480 eV). A barrier joins r²SCAN's Fermi level to the bulk's HSE06 band edges through the electrostatic potential in that middle, with spin–orbit coupling in the valence edge. It and the interface energy are means of the cell's two interfaces. The interface energy is against the bulk semiconductor and the strained contact, whose strain energy is the learned potential's, at the chemical potentials given, which are in the middle of any range that is left free, and against the pure element for any added atoms. That with no reservoir has each cell at the potentials that favour it least, of those that the two crystals allow. A relaxation has settled once its forces are under 0.12 eV/Å and the next step promises under 0.03 eV, or once they are under 0.35 eV/Å and two steps have gained under 0.03 eV.", "check_against_measurements": {"summary": "This method failed its comparison with measurements on such contacts. Against published hole barriers of 38 contacts on bare or terminated diamond, it was 0.62 eV off (root mean square), and 0.31 eV too high on average. The difference between two contacts or terminations was 0.66 eV off, which ties with the 0.67 eV of predicting none. Compounds and interface energies are unchecked. That comparison came before terminated faces were made to keep their order, and a rerun of most of those cases was no better. The calculated gap is 5.30 eV, against a measured 5.47 (as quoted by Baumann and Nemanich, Journal of Applied Physics 83, 2072, 1998). So these values are this method's, and aren't known to be a real contact's.", "properties": {}}, "notes": ["with one cell, the barrier is that of the arrangement found, and another search could give a different one", "every interface is clean and at 0 K; the search lets the outer 3 to 4 Å of each crystal mix, which for a reactive metal can take up most or all of the contact, as that may be only 11 Å thick", "the search is short and can miss the lowest arrangement, and the barriers have no image lowering or band bending", "the k-mesh is shifted to leave out the zone's centre, so states at a band's very edge aren't sampled; a negative barrier means that the Fermi level lies in the band, and its size is rough", "VASP supplied the band edges' small steps from the k-mesh to the true extrema, and the spin–orbit shift"], "electron_barrier_eV": 4.27, "hole_barrier_eV": 1.03, "hse06_band_gap_eV": 5.3, "interface_energy_J_per_m2": 3.72, "interface_energy_with_no_reservoir_J_per_m2": 3.72, "values_are": "means over the cells", "cells_without_a_result": 0, "barrier_standard_error_eV": 0.14, "barrier_standard_error_is": "from the 0.14 eV by which such a contact's cells usually scatter", "chemical_potentials_against_the_elements_eV": {"C": 0.0, "Mo": 0.0}, "cells": [{"contact_face": "(110)", "contact_strains_percent": [-2.1, -2.1], "area_angstrom2": 26.9, "formula": "C84Mo24", "electron_barrier_eV": 4.27, "hole_barrier_eV": 1.03, "interface_energy_J_per_m2": 3.72, "k_mesh": [6, 4, 1], "largest_force_eV_per_angstrom": 0.317, "relaxation_settled": true, "thickest_mixed_layer_angstrom": 0.0, "contact_atoms": 24, "contact_atoms_over_3.6_angstrom_from_the_semiconductors": 16, "structure_from_the_learned_potential": {"lattice_angstrom": [[2.518, 3.561, 0.0], [-5.035, 3.561, 0.0], [-0.021, -1.818, 31.507]], "species": ["Mo", "Mo", "Mo", "Mo", "Mo", "Mo", "Mo", "Mo", "C", "C", "C", "C", "C", "C", "C", "C", "C", "C", "C", "C", "C", "C", "C", "C", "C", "C", "C", "C", "C", "C", "C", "C", "C", "C", "C", "C", "C", "C", "C", "C", "C", "C", "C", "C", "C", "C", "C", "C", "C", "C", "C", "C", "C", "C", "C", "C", "C", "C", "C", "C", "C", "C", "C", "C", "C", "C", "C", "C", "C", "C", "C", "C", "C", "C", "C", "C", "C", "C", "C", "C", "C", "C", "C", "C", "C", "C", "C", "C", "C", "C", "C", "C", "Mo", "Mo", "Mo", "Mo", "Mo", "Mo", "Mo", "Mo", "Mo", "Mo", "Mo", "Mo", "Mo", "Mo", "Mo", "Mo"], "cartesian_positions_angstrom": [[-0.016, 3.76, -13.64], [-2.568, 2.865, -13.614], [-0.013, 1.084, -13.585], [-2.543, 5.534, -13.567], [-1.29, 4.609, -11.432], [-1.284, 2.017, -11.383], [1.255, 2.856, -11.3], [-3.809, 3.742, -11.192], [-1.261, 5.384, -9.43], [-2.524, 2.648, -9.418], [-3.774, 5.327, -9.408], [0.007, 2.612, -9.408], [-2.519, 6.221, -9.405], [-1.261, 1.812, -9.347], [-0.008, 3.579, -8.201], [-1.262, 4.452, -8.192], [-2.51, 3.583, -8.192], [-3.769, 4.434, -8.174], [1.252, 4.434, -8.178], [-0.006, 0.011, -8.177], [-0.005, 2.668, -6.928], [-2.517, 6.229, -6.919], [-2.516, 2.674, -6.924], [-1.255, 5.34, -6.922], [-3.777, 5.344, -6.919], [-1.266, 1.778, -6.916], [-0.004, 3.559, -5.662], [-5.033, 3.563, -5.662], [-2.513, 3.566, -5.663], [-1.256, 4.455, -5.66], [-3.774, 4.451, -5.663], [1.257, 4.447, -5.664], [-0.004, 2.668, -4.404], [-2.516, 6.234, -4.405], [-1.262, 1.778, -4.406], [-1.256, 5.347, -4.402], [-2.515, 2.675, -4.405], [-3.776, 5.345, -4.405], [-2.518, 3.561, -3.147], [-1.259, 4.451, -3.147], [-2.518, 7.121, -3.147], [-3.777, 4.451, -3.147], [0.0, 3.561, -3.147], [-1.259, 0.89, -3.147], [-1.259, 5.341, -1.888], [-2.518, 2.67, -1.888], [-3.777, 5.341, -1.888], [-2.518, 6.231, -1.888], [-1.259, 1.78, -1.888], [0.0, 2.67, -1.888], [-2.518, 3.561, -0.629], [-1.259, 4.451, -0.629], [-2.518, 7.121, -0.629], [-3.777, 4.451, -0.629], [0.0, 3.561, -0.629], [1.259, 4.451, -0.629], [-1.259, 5.341, 0.629], [-2.518, 2.67, 0.629], [-3.777, 5.341, 0.629], [-2.518, 6.231, 0.629], [-1.259, 1.78, 0.629], [0.0, 2.67, 0.629], [-2.518, 3.561, 1.888], [-1.259, 4.451, 1.888], [-2.518, 7.121, 1.888], [-3.777, 4.451, 1.888], [0.0, 3.561, 1.888], [1.259, 4.451, 1.888], [-1.259, 5.341, 3.147], [-2.518, 2.67, 3.147], [-3.777, 5.341, 3.147], [-2.518, 6.231, 3.147], [-1.259, 1.78, 3.147], [0.0, 2.67, 3.147], [-2.521, 3.555, 4.402], [1.257, 4.449, 4.403], [-3.773, 4.448, 4.406], [0.003, 0.0, 4.41], [0.0, 3.559, 4.407], [-1.262, 4.446, 4.407], [0.005, 2.645, 5.662], [-1.265, 1.782, 5.665], [-2.52, 2.65, 5.664], [1.269, 1.799, 5.67], [-2.516, 6.223, 5.679], [-1.259, 5.352, 5.688], [-2.529, 3.586, 6.834], [-0.002, 3.538, 6.895], [-1.258, 4.381, 6.895], [1.249, 4.437, 6.894], [-3.784, 4.43, 6.901], [-0.005, 0.046, 6.915], [-0.042, 1.931, 8.672], [-0.014, 4.605, 8.795], [-2.551, 3.759, 8.872], [-2.562, 6.356, 8.913], [1.225, 3.716, 11.055], [-1.284, 2.828, 11.078], [-3.838, 4.608, 11.097], [-1.289, 5.503, 11.125], [-2.564, 6.39, 13.357], [-0.042, 1.94, 13.342], [-0.045, 4.613, 13.362], [-2.559, 3.722, 13.369], [1.215, 3.722, 15.624], [-1.309, 2.829, 15.636], [-1.305, 5.5, 15.652], [-3.826, 4.613, 15.633]]}, "structure_relaxed_in_r2scan": {"lattice_angstrom": [[2.518, 3.561, 0.0], [-5.035, 3.561, 0.0], [-0.021, -1.813, 31.565]], "species": ["Mo", "Mo", "Mo", "Mo", "Mo", "Mo", "Mo", "Mo", "C", "C", "C", "C", "C", "C", "C", "C", "C", "C", "C", "C", "C", "C", "C", "C", "C", "C", "C", "C", "C", "C", "C", "C", "C", "C", "C", "C", "C", "C", "C", "C", "C", "C", "C", "C", "C", "C", "C", "C", "C", "C", "C", "C", "C", "C", "C", "C", "C", "C", "C", "C", "C", "C", "C", "C", "C", "C", "C", "C", "C", "C", "C", "C", "C", "C", "C", "C", "C", "C", "C", "C", "C", "C", "C", "C", "C", "C", "C", "C", "C", "C", "C", "C", "Mo", "Mo", "Mo", "Mo", "Mo", "Mo", "Mo", "Mo", "Mo", "Mo", "Mo", "Mo", "Mo", "Mo", "Mo", "Mo"], "cartesian_positions_angstrom": [[-0.022, 3.737, -13.673], [-2.568, 2.828, -13.654], [-0.025, 1.061, -13.611], [-2.545, 5.493, -13.592], [-1.28, 4.582, -11.445], [-1.301, 1.982, -11.435], [1.26, 2.835, -11.299], [-3.861, 3.749, -11.228], [-1.261, 5.375, -9.413], [-2.529, 2.643, -9.404], [-3.776, 5.33, -9.413], [0.002, 2.616, -9.402], [-2.508, 6.221, -9.407], [-1.27, 1.811, -9.361], [-0.005, 3.576, -8.206], [-1.262, 4.447, -8.19], [-2.512, 3.574, -8.19], [-3.776, 4.433, -8.178], [1.258, 4.435, -8.187], [-0.006, 0.003, -8.183], [-0.009, 2.667, -6.934], [-2.52, 6.227, -6.919], [-2.52, 2.665, -6.92], [-1.262, 5.336, -6.917], [-3.783, 5.343, -6.922], [-1.266, 1.775, -6.919], [-0.002, 3.556, -5.668], [-5.04, 3.562, -5.666], [-2.529, 3.558, -5.662], [-1.265, 4.439, -5.66], [-3.782, 4.454, -5.658], [1.253, 4.449, -5.659], [0.0, 2.669, -4.405], [-2.517, 6.234, -4.407], [-1.258, 1.781, -4.403], [-1.261, 5.34, -4.408], [-2.519, 2.665, -4.402], [-3.775, 5.345, -4.402], [-2.518, 3.561, -3.147], [-1.259, 4.451, -3.147], [-2.518, 7.121, -3.147], [-3.777, 4.451, -3.147], [0.0, 3.561, -3.147], [-1.259, 0.89, -3.147], [-1.259, 5.341, -1.888], [-2.518, 2.67, -1.888], [-3.777, 5.341, -1.888], [-2.518, 6.231, -1.888], [-1.259, 1.78, -1.888], [0.0, 2.67, -1.888], [-2.518, 3.561, -0.629], [-1.259, 4.451, -0.629], [-2.518, 7.121, -0.629], [-3.777, 4.451, -0.629], [0.0, 3.561, -0.629], [1.259, 4.451, -0.629], [-1.259, 5.341, 0.629], [-2.518, 2.67, 0.629], [-3.777, 5.341, 0.629], [-2.518, 6.231, 0.629], [-1.259, 1.78, 0.629], [0.0, 2.67, 0.629], [-2.518, 3.561, 1.888], [-1.259, 4.451, 1.888], [-2.518, 7.121, 1.888], [-3.777, 4.451, 1.888], [0.0, 3.561, 1.888], [1.259, 4.451, 1.888], [-1.259, 5.341, 3.147], [-2.518, 2.67, 3.147], [-3.777, 5.341, 3.147], [-2.518, 6.231, 3.147], [-1.259, 1.78, 3.147], [0.0, 2.67, 3.147], [-2.521, 3.556, 4.404], [1.26, 4.454, 4.405], [-3.771, 4.449, 4.401], [0.002, 0.003, 4.412], [0.005, 3.563, 4.405], [-1.26, 4.442, 4.413], [0.001, 2.652, 5.66], [-1.271, 1.792, 5.668], [-2.531, 2.655, 5.67], [1.264, 1.794, 5.671], [-2.522, 6.227, 5.677], [-1.27, 5.351, 5.685], [-2.539, 3.592, 6.844], [-0.011, 3.557, 6.887], [-1.271, 4.4, 6.885], [1.262, 4.441, 6.886], [-3.788, 4.436, 6.888], [-0.001, 0.042, 6.9], [-0.097, 1.938, 8.701], [-0.01, 4.58, 8.79], [-2.574, 3.724, 8.919], [-2.554, 6.324, 8.921], [1.217, 3.679, 11.073], [-1.301, 2.809, 11.094], [-3.845, 4.574, 11.133], [-1.298, 5.484, 11.153], [-2.572, 6.361, 13.391], [-0.053, 1.918, 13.362], [-0.051, 4.583, 13.379], [-2.564, 3.696, 13.401], [1.213, 3.697, 15.645], [-1.314, 2.802, 15.652], [-1.314, 5.478, 15.683], [-3.831, 4.583, 15.667]]}}], "run_times": ["structure search with the learned potential PET-MAD, 2 runs (108 to 126 atoms): 796 to 982 s each on 16 vCPUs (AMD EPYC).", "r²SCAN relaxation in our DFT code (108 atoms): 497 s on 16 vCPUs (AMD EPYC).", "r²SCAN single point in our DFT code (108 atoms): 235 s on 16 vCPUs (Intel Xeon)."]}